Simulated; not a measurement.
{"material": "amorphous SiO₂/largely crystalline HfO₂ with an oxide layer of 75% Ce and 25% Ta", "family": "dipole layers between amorphous silica and largely crystalline hafnia", "design": {"dopant": "Ce", "codopant": "Ta", "share": 25}, "added_cations_1e14_per_cm2": {"Ce": 5.44, "Ta": 1.81}, "method": "Learned potentials made this structure. NEP89 quenched the two films, and PET-MAD relaxed them, and then, with every mass set to 25 u, melted the middle of the stack at 5000 K, held it at 3200 K for 4.5 ps, cooled it to 1400 K in 9 ps and then to 100 K, and relaxed it. r²SCAN at 500 eV (PAW, Γ point, dipole correction) then relaxed it for up to 12 steps, towards 0.12 eV/Å. Atoms tagged 0 stayed where the potentials put them, and those tagged 2 moved as one body. The undoped stacks' and crystalline oxides' values were calculated beforehand in the DFT code, with the same PAW files. A threshold shift is the vacuum step of a blank, which is the same stack with a layer of HfO₂, less this stack's.", "check_against_measurements": "This method missed its check: for six elements, differences between mean shifts were 0.32 V off, where 0.25 was allowed and predicting no change gives 0.44. That supports a large change's direction, and not its size. The other quantities are unchecked. No measured shift was compared for Ce.", "limits": "There is no silicon channel, gate metal or fixed charge, and the layer was put at the interface by hand. The potentials have no explicit long-range electrostatics. PET-MAD's energies favour large dipoles more than r²SCAN's do, so it probably exaggerates differences between layers. The slab's free faces can set its gap. The melt's height is fixed by an assumed volume for each oxide, which the added thickness mostly repeats.", "note": "This is one small glass. Its step scatters from glass to glass by 0.6 to 1.2 V, depending on the layer, so only the mean of many is a prediction. A state's shares are as the DFT code divides it among the atoms, and another division would give other shares.", "zero_of_the_shifts": "The blank only adds HfO₂ to HfO₂, which should shift nothing, yet its vacuum step lies 0.26 ± 0.05 V from that of the stack with no layer, for an unknown cause. So the zero of these shifts is unsure by about that much, and those from the blank were mostly more negative than the measured ones.", "threshold_shift_of_all_cells_V": {"mean": -0.373, "standard_error": 0.055, "cells": 120, "mean_from_the_stack_with_no_layer": -0.098}, "r2SCAN": {"vacuum_step_hafnia_less_silica_eV": -0.785, "slab_gap_eV": 1.584, "highest_filled_state_shares": {"Si": 0.0, "O": 0.94, "Hf": 0.04, "Ce": 0.02, "Ta": 0.0}, "lowest_empty_state_shares": {"Si": 0.0, "O": 0.05, "Hf": 0.0, "Ce": 0.95, "Ta": 0.0}, "threshold_shift_V": -0.743, "largest_force_left_eV_per_angstrom": 0.218, "dopants": {"Ce": {"effective_coordination_number": 5.28, "oxygen_bond_angstrom": 2.252, "share_of_its_oxygens_on_Si": 0.23, "share_of_its_oxygens_on_Hf": 0.68}, "Ta": {"effective_coordination_number": 4.96, "oxygen_bond_angstrom": 1.934, "share_of_its_oxygens_on_Si": 0.27, "share_of_its_oxygens_on_Hf": 0.45}}, "Si_O_Si_bridges": 43, "oxygens_on_one_Si": 10, "O_O_bonds": 0}, "structure_from_the_learned_potentials": {"cell_angstrom": [10.5, 10.5, 29.0], "elements": "Si O O O O O O O O O Si O Si O O Si Si Si O O O O Si O O O O O Si O O Si O O O Si Si O O O O O O O O Si O Si O O Si Si Si O Si Si Si Si O O Si O O Si O O O Si O O Si O O O Hf Hf Hf O O Hf Hf O O O O Hf O O O Hf O O Hf O O O Hf O O Hf Hf Hf O Hf O O O O Hf O Hf O O O Hf Hf O O O O Hf O Hf O Hf O O O O Hf O O O O O O O Hf O O O O Hf Hf Ce O O O O O Ce O O O Ce O Ta O O O Ce O O Ce O O Ce O Ta", "tags": "1011111110001011000010010010010011111100010010001011111110001100110001112112111111112222111212121212212112212222211121222121221212221121112112221111111111111111111111111", "positions_angstrom": [[8.928, 4.781, 13.281], [1.604, 3.578, 8.418], [9.059, 1.562, 9.496], [4.956, 2.856, 12.074], [7.369, 7.928, 11.463], [8.04, 9.739, 9.705], [8.006, 1.517, 13.898], [5.533, 4.304, 9.948], [5.334, 1.103, 13.967], [5.848, 6.997, 8.78], [1.526, 3.075, 6.884], [8.261, 9.441, 5.153], [10.314, 1.3, 10.5], [1.726, 1.472, 6.819], [10.042, 7.335, 11.415], [1.06, 6.885, 10.99], [8.939, 3.014, 5.799], [4.393, 4.19, 6.826], [9.164, 0.213, 7.276], [5.529, 4.785, 5.768], [5.475, 9.556, 10.422], [5.599, 0.946, 5.982], [9.341, 0.075, 5.659], [7.072, 10.349, 12.258], [7.541, 5.536, 7.338], [2.897, 3.779, 6.221], [5.692, 6.181, 13.364], [0.413, 10.182, 5.397], [8.28, 0.438, 8.597], [1.99, 7.159, 12.303], [4.138, 5.215, 8.059], [7.196, 8.347, 5.785], [1.069, 5.329, 10.46], [6.125, 5.823, 15.995], [0.525, 10.465, 9.913], [7.018, 9.433, 10.94], [1.593, 9.421, 9.278], [9.539, 3.322, 12.927], [1.435, 9.415, 7.637], [3.192, 10.084, 5.749], [8.231, 4.339, 5.096], [0.662, 2.659, 10.608], [5.116, 2.912, 7.522], [6.744, 0.899, 8.312], [8.418, 6.634, 9.491], [7.1, 5.345, 5.778], [7.702, 2.66, 6.823], [7.386, 6.855, 8.281], [2.977, 9.954, 9.954], [7.171, 6.848, 5.098], [1.58, 3.849, 10.005], [4.907, 5.75, 9.392], [4.597, 3.076, 10.537], [8.336, 5.478, 11.937], [4.45, 10.491, 9.551], [8.543, 6.838, 11.093], [6.804, 0.467, 13.739], [1.708, 10.411, 6.38], [7.702, 8.119, 7.315], [9.097, 1.572, 5.008], [9.512, 1.775, 13.372], [7.663, 4.634, 14.336], [4.488, 10.1, 7.978], [6.295, 1.896, 7.12], [1.401, 7.894, 9.75], [9.921, 0.897, 12.039], [5.653, 8.899, 5.803], [4.717, 10.113, 6.368], [10.487, 3.394, 6.31], [4.627, 1.574, 9.854], [6.082, 5.126, 14.527], [4.118, 6.472, 10.586], [4.595, 5.98, 23.992], [9.72, 0.699, 18.667], [1.497, 5.257, 18.279], [6.034, 9.483, 22.466], [1.055, 0.996, 19.5], [2.583, 3.758, 19.082], [4.956, 8.776, 16.5], [8.129, 0.234, 19.926], [2.157, 8.034, 19.745], [8.062, 2.276, 16.808], [4.674, 0.883, 17.366], [5.848, 5.971, 20.399], [2.153, 5.982, 23.941], [0.783, 2.482, 22.46], [9.846, 9.482, 23.992], [4.919, 0.733, 22.174], [3.794, 9.102, 19.56], [4.629, 6.876, 16.88], [8.756, 6.02, 20.206], [10.168, 7.732, 22.178], [4.786, 0.278, 19.385], [4.92, 7.731, 22.179], [1.231, 1.682, 17.5], [10.169, 4.233, 22.176], [9.92, 1.477, 16.597], [2.153, 2.482, 23.934], [1.246, 6.196, 20.121], [8.699, 4.23, 23.569], [6.036, 2.482, 22.47], [6.722, 2.594, 18.251], [9.846, 5.981, 23.992], [7.378, 7.349, 19.887], [0.962, 9.582, 20.344], [4.919, 4.23, 22.178], [2.195, 0.729, 21.978], [7.632, 4.386, 18.452], [0.784, 5.983, 22.466], [2.153, 9.485, 23.939], [3.447, 4.229, 23.566], [7.404, 2.484, 23.948], [7.447, 4.227, 21.985], [1.255, 8.372, 17.949], [9.09, 4.06, 20.045], [4.415, 10.454, 15.48], [7.447, 0.737, 21.985], [0.336, 2.574, 20.429], [7.446, 7.731, 21.984], [4.594, 9.481, 23.99], [3.447, 0.73, 23.564], [8.062, 2.316, 19.856], [6.033, 5.98, 22.468], [10.127, 3.457, 15.877], [3.448, 7.73, 23.567], [7.404, 9.485, 23.939], [6.326, 9.559, 20.431], [2.197, 4.233, 21.98], [10.225, 4.302, 18.445], [8.698, 7.731, 23.568], [9.847, 2.48, 23.989], [10.168, 0.731, 22.174], [4.945, 3.59, 17.874], [8.78, 7.362, 16.566], [4.594, 2.479, 23.992], [2.547, 4.023, 13.5], [6.817, 0.454, 18.448], [3.153, 2.5, 17.368], [7.404, 5.983, 23.941], [5.494, 2.343, 20.166], [10.483, 1.174, 14.532], [2.196, 7.731, 21.984], [0.784, 9.482, 22.464], [8.7, 0.731, 23.568], [7.361, 9.008, 16.972], [10.023, 5.609, 14.102], [8.465, 8.87, 19.079], [0.494, 6.172, 16.704], [3.356, 6.415, 18.443], [3.916, 9.196, 13.611], [1.67, 5.536, 14.785], [6.739, 9.916, 14.985], [0.787, 8.12, 14.836], [6.372, 7.409, 18.12], [4.226, 7.432, 12.548], [9.56, 9.867, 16.393], [0.042, 8.188, 16.514], [5.131, 3.853, 14.559], [2.438, 10.134, 15.556], [2.675, 1.193, 13.01], [1.667, 10.034, 13.719], [3.486, 1.978, 15.442], [3.454, 6.642, 15.236], [4.397, 4.43, 19.842], [3.044, 1.272, 19.23], [3.085, 3.638, 10.49], [8.874, 4.824, 16.599], [2.363, 4.304, 16.599], [3.841, 2.688, 13.657]]}, "structure_after_r2SCAN": {"cell_angstrom": [10.5, 10.5, 29.0], "elements": "Si O O O O O O O O O Si O Si O O Si Si Si O O O O Si O O O O O Si O O Si O O O Si Si O O O O O O O O Si O Si O O Si Si Si O Si Si Si Si O O Si O O Si O O O Si O O Si O O O Hf Hf Hf O O Hf Hf O O O O Hf O O O Hf O O Hf O O O Hf O O Hf Hf Hf O Hf O O O O Hf O Hf O O O Hf Hf O O O O Hf O Hf O Hf O O O O Hf O O O O O O O Hf O O O O Hf Hf Ce O O O O O Ce O O O Ce O Ta O O O Ce O O Ce O O Ce O Ta", "tags": "1011111110001011000010010010010011111100010010001011111110001100110001112112111111112222111212121212212112212222211121222121221212221121112112221111111111111111111111111", "positions_angstrom": [[8.922, 4.826, 13.159], [1.604, 3.578, 8.418], [9.074, 1.57, 9.473], [5.065, 2.787, 12.025], [7.392, 7.967, 11.447], [8.049, 9.727, 9.674], [7.867, 1.742, 13.685], [5.554, 4.314, 9.936], [5.33, 0.925, 14.049], [5.848, 6.997, 8.78], [1.526, 3.075, 6.884], [8.261, 9.441, 5.153], [10.315, 1.271, 10.47], [1.726, 1.472, 6.819], [10.054, 7.333, 11.363], [1.053, 6.817, 10.96], [8.939, 3.014, 5.799], [4.393, 4.19, 6.826], [9.164, 0.213, 7.276], [5.529, 4.785, 5.768], [5.464, 9.534, 10.37], [5.599, 0.946, 5.982], [9.341, 0.075, 5.659], [7.026, 10.439, 12.14], [7.541, 5.536, 7.338], [2.897, 3.779, 6.221], [5.722, 6.067, 13.24], [0.413, 10.182, 5.397], [8.28, 0.438, 8.597], [1.946, 6.967, 12.308], [4.138, 5.215, 8.059], [7.196, 8.347, 5.785], [1.038, 5.268, 10.428], [6.214, 5.864, 15.86], [0.491, 10.391, 9.947], [7.001, 9.446, 10.891], [1.592, 9.396, 9.274], [9.604, 3.405, 12.788], [1.435, 9.415, 7.637], [3.192, 10.084, 5.749], [8.231, 4.339, 5.096], [0.736, 2.574, 10.59], [5.116, 2.912, 7.522], [6.744, 0.899, 8.312], [8.447, 6.662, 9.456], [7.1, 5.345, 5.778], [7.702, 2.66, 6.823], [7.386, 6.855, 8.281], [2.951, 9.989, 9.942], [7.171, 6.848, 5.098], [1.612, 3.803, 10.003], [4.901, 5.757, 9.398], [4.642, 3.066, 10.505], [8.29, 5.488, 11.827], [4.44, 10.49, 9.541], [8.542, 6.876, 11.051], [6.845, 0.481, 13.658], [1.708, 10.411, 6.38], [7.702, 8.119, 7.315], [9.097, 1.572, 5.008], [9.422, 1.878, 13.276], [7.719, 4.606, 14.253], [4.488, 10.1, 7.978], [6.295, 1.896, 7.12], [1.463, 7.864, 9.771], [9.885, 0.912, 12.013], [5.653, 8.899, 5.803], [4.717, 10.113, 6.368], [10.487, 3.394, 6.31], [4.629, 1.572, 9.816], [6.138, 5.068, 14.436], [4.114, 6.47, 10.599], [4.59, 6.402, 23.847], [9.766, 1.091, 18.608], [1.601, 5.706, 18.048], [6.029, 9.905, 22.32], [1.122, 1.408, 19.44], [2.577, 4.126, 18.878], [5.038, 8.915, 16.081], [8.113, 0.65, 19.782], [2.105, 8.412, 19.645], [8.249, 2.748, 16.764], [4.425, 0.827, 17.217], [5.841, 6.38, 20.247], [2.148, 6.404, 23.796], [0.779, 2.904, 22.315], [9.841, 9.904, 23.847], [4.914, 1.155, 22.029], [3.783, 9.363, 19.349], [4.748, 7.029, 16.596], [8.844, 6.463, 20.115], [10.163, 8.155, 22.032], [4.76, 0.524, 19.188], [4.915, 8.153, 22.034], [1.322, 1.935, 17.445], [10.164, 4.655, 22.031], [10.029, 1.788, 16.527], [2.148, 2.905, 23.788], [1.389, 6.519, 19.957], [8.695, 4.653, 23.424], [6.032, 2.904, 22.325], [6.852, 3.069, 18.223], [9.841, 6.404, 23.847], [7.394, 7.682, 19.734], [0.966, 9.966, 20.182], [4.914, 4.653, 22.033], [2.19, 1.152, 21.833], [7.727, 4.856, 18.339], [0.78, 6.405, 22.321], [2.149, 9.908, 23.794], [3.442, 4.652, 23.421], [7.4, 2.907, 23.803], [7.442, 4.65, 21.84], [1.298, 8.367, 17.8], [9.203, 4.5, 19.919], [4.001, 10.484, 15.373], [7.442, 1.16, 21.84], [0.39, 3.021, 20.279], [7.441, 8.154, 21.839], [4.59, 9.903, 23.844], [3.442, 1.152, 23.419], [8.179, 2.74, 19.776], [6.029, 6.403, 22.323], [10.375, 3.732, 15.738], [3.444, 8.152, 23.422], [7.399, 9.908, 23.794], [6.291, 9.977, 20.267], [2.192, 4.656, 21.835], [10.306, 4.778, 18.285], [8.694, 8.153, 23.423], [9.843, 2.903, 23.844], [10.163, 1.154, 22.029], [4.989, 3.738, 17.741], [8.927, 7.662, 16.462], [4.59, 2.902, 23.847], [2.714, 4.072, 13.32], [6.796, 0.944, 18.294], [3.223, 2.747, 17.259], [7.4, 6.405, 23.796], [5.627, 2.923, 20.107], [10.365, 1.335, 14.467], [2.192, 8.154, 21.838], [0.779, 9.904, 22.319], [8.695, 1.154, 23.424], [7.425, 9.324, 16.808], [9.975, 5.742, 13.938], [8.406, 9.272, 18.956], [0.622, 6.421, 16.347], [3.559, 6.579, 18.165], [3.575, 9.222, 13.519], [1.616, 5.424, 14.617], [7.308, 9.881, 14.747], [0.478, 8.383, 14.43], [6.446, 7.712, 17.883], [4.135, 7.333, 12.644], [9.682, 10.151, 16.413], [0.129, 8.496, 16.26], [5.224, 3.772, 14.555], [2.039, 10.144, 15.496], [2.712, 1.229, 12.981], [1.459, 10.096, 13.455], [3.375, 2.068, 15.352], [3.537, 6.706, 14.959], [4.361, 4.762, 19.732], [3.157, 1.704, 19.231], [3.123, 3.621, 10.482], [8.989, 5.11, 16.427], [2.44, 4.517, 16.425], [3.911, 2.682, 13.57]]}, "run_times": ["melt and quench of 2 cells with the learned potential PET-MAD, 64 runs (169 atoms): 2,068 to 5,326 s each on 4 vCPUs (AMD EPYC, Intel Xeon).", "r²SCAN relaxation, 127 runs (169 atoms): 461 to 5,617 s each on 16 vCPUs (AMD EPYC, Intel Xeon).", "HSE06 single point, 4 runs (169 atoms): 771 to 1,297 s each on 16 vCPUs (AMD EPYC, Intel Xeon)."]}